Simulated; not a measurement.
{"series": "Permittivity and gap: anatase TiO₂ with n times 1 Ge for Ti, in the lowest arrangement found, stress-free", "what_changes": "the share", "about": "These values are gathered from the members' own records, and the series may have further members that aren't given here. A pair of members is compared in the methods that have both. The methods disagree on it if two put it in opposite orders, each by more than any stated margin, and it's otherwise too close to tell if one is within that margin. Signs are counted likewise. A percentage is null where the mean size is within the margin. Agreement between methods doesn't show that they're right.", "quantities": [{"quantity": "1000 over the mean static permittivity", "methods_and_checks": [{"for": ["n = 0"], "about": "DFT in VASP at 0 K, in small ordered cells, from structures that the learned potential PET-MAD proposed. Each functional has its own relaxations. A ferroelectric cell's permittivity is that of one frozen domain. So a dopant or strain that makes it more polar can lower it here, and yet raise it at room temperature, by bringing the Curie point nearer. No such permittivity has a check against measurements. Of the checks against measurements that bear on such cells, r²SCAN+rVV10 passed 1 and missed 2, as the members' records say."}, {"for": ["n = 1 in 16 formula units, Ti₁₅GeO₃₂", "n = 1 in 8 formula units, Ti₇GeO₁₆"], "about": "DFT in VASP at 0 K, in small ordered cells, from structures that the learned potential PET-MAD proposed. Each functional has its own relaxations. A ferroelectric cell's permittivity is that of one frozen domain. So a dopant or strain that makes it more polar can lower it here, and yet raise it at room temperature, by bringing the Curie point nearer. No such permittivity has a check against measurements. Of the checks against measurements that bear on such cells, r²SCAN+rVV10 passed 1 and missed 3, as the members' records say. It missed the check of changes with doping and alloying. A doped cell is one arrangement in one shape of cell, either of which can decide the sign of a change."}], "members": [{"member": "n = 0", "r²SCAN+rVV10": 21.0, "PBEsol": 19.3, "LDA": 22.4}, {"member": "n = 1 in 16 formula units, Ti₁₅GeO₃₂", "r²SCAN+rVV10": 24.0, "PBEsol": 22.3, "LDA": 25.6}, {"member": "n = 1 in 8 formula units, Ti₇GeO₁₆", "r²SCAN+rVV10": 27.2, "PBEsol": 25.5, "LDA": 28.9}], "agreement": {"margin": 0.4, "all methods": {"on_each_member's_sign": {"agree": 3, "disagree": 0}, "on_each_pair's_order": {"agree": 3, "disagree": 0}}, "PBEsol against r²SCAN+rVV10": {"on_each_member's_sign": {"agree": 3, "disagree": 0}, "on_each_pair's_order": {"agree": 3, "disagree": 0}, "mean_difference": -1.7, "mean_absolute_difference_as_percent_of_the_mean_size": 7.1, "mean_absolute_difference_in_changes_between_members_as_percent_of_their_mean_size": 0.0}, "LDA against r²SCAN+rVV10": {"on_each_member's_sign": {"agree": 3, "disagree": 0}, "on_each_pair's_order": {"agree": 3, "disagree": 0}, "mean_difference": 1.57, "mean_absolute_difference_as_percent_of_the_mean_size": 6.5, "mean_absolute_difference_in_changes_between_members_as_percent_of_their_mean_size": 4.8}}}, {"quantity": "the permittivity between fields of ±1 MV/cm along the most polarisable axis", "methods_and_checks": [{"for": ["n = 0"], "about": "DFT in VASP at 0 K, in small ordered cells, from structures that the learned potential PET-MAD proposed. Each functional has its own relaxations. Of the checks against measurements that bear on such cells, r²SCAN+rVV10 passed none and missed 1, as the members' records say."}, {"for": ["n = 1 in 16 formula units, Ti₁₅GeO₃₂", "n = 1 in 8 formula units, Ti₇GeO₁₆"], "about": "DFT in VASP at 0 K, in small ordered cells, from structures that the learned potential PET-MAD proposed. Each functional has its own relaxations. Of the checks against measurements that bear on such cells, r²SCAN+rVV10 passed none and missed 1, as the members' records say. A doped cell is one arrangement in one shape of cell, either of which can decide the sign of a change."}], "members": [{"member": "n = 0", "r²SCAN+rVV10": 57.3, "PBEsol": 62.6, "LDA": 53.1}, {"member": "n = 1 in 16 formula units, Ti₁₅GeO₃₂", "r²SCAN+rVV10": 49.5, "PBEsol": 53.0, "LDA": 45.6}, {"member": "n = 1 in 8 formula units, Ti₇GeO₁₆", "r²SCAN+rVV10": 42.9, "PBEsol": 45.9, "LDA": 39.9}], "agreement": {"margin": 1.6, "all methods": {"on_each_member's_sign": {"agree": 3, "disagree": 0}, "on_each_pair's_order": {"agree": 3, "disagree": 0}}, "PBEsol against r²SCAN+rVV10": {"on_each_member's_sign": {"agree": 3, "disagree": 0}, "on_each_pair's_order": {"agree": 3, "disagree": 0}, "mean_difference": 3.93, "mean_absolute_difference_as_percent_of_the_mean_size": 7.9, "mean_absolute_difference_in_changes_between_members_as_percent_of_their_mean_size": 16.0}, "LDA against r²SCAN+rVV10": {"on_each_member's_sign": {"agree": 3, "disagree": 0}, "on_each_pair's_order": {"agree": 3, "disagree": 0}, "mean_difference": -3.7, "mean_absolute_difference_as_percent_of_the_mean_size": 7.4, "mean_absolute_difference_in_changes_between_members_as_percent_of_their_mean_size": 8.3}}}, {"quantity": "the gap, in eV", "methods_and_checks": [{"for": ["n = 0"], "about": "DFT in VASP at 0 K, in small ordered cells, from structures that the learned potential PET-MAD proposed. Each functional has its own relaxations, but for the hybrids and any G₀W₀, which are on the r²SCAN+rVV10 structures. Of the checks against measurements that bear on such cells, HSE06 passed 1 and missed none, as the members' records say."}, {"for": ["n = 1 in 16 formula units, Ti₁₅GeO₃₂", "n = 1 in 8 formula units, Ti₇GeO₁₆"], "about": "DFT in VASP at 0 K, in small ordered cells, from structures that the learned potential PET-MAD proposed. Each functional has its own relaxations, but for the hybrids and any G₀W₀, which are on the r²SCAN+rVV10 structures. Of the checks against measurements that bear on such cells, HSE06 passed 1 and missed none, as the members' records say. A doped cell is one arrangement in one shape of cell, either of which can decide the sign of a change."}], "members": [{"member": "n = 0", "r²SCAN+rVV10": 2.55, "PBEsol": 2.14, "LDA": 2.11, "HSE06": 3.69, "dielectric-dependent hybrid": 3.5, "G₀W₀": 3.91}, {"member": "n = 1 in 16 formula units, Ti₁₅GeO₃₂", "r²SCAN+rVV10": 2.51, "PBEsol": 2.13, "LDA": 2.09, "HSE06": 3.68, "dielectric-dependent hybrid": 3.52}, {"member": "n = 1 in 8 formula units, Ti₇GeO₁₆", "r²SCAN+rVV10": 2.44, "PBEsol": 2.06, "LDA": 2.02, "HSE06": 3.62, "dielectric-dependent hybrid": 3.49}], "agreement": {"margin": 0.02, "all methods": {"on_each_member's_sign": {"agree": 3, "disagree": 0}, "on_each_pair's_order": {"agree": 1, "disagree": 0, "too_close_to_tell": 2}}, "PBEsol against r²SCAN+rVV10": {"on_each_member's_sign": {"agree": 3, "disagree": 0}, "on_each_pair's_order": {"agree": 2, "disagree": 0, "too_close_to_tell": 1}, "mean_difference": -0.39, "mean_absolute_difference_as_percent_of_the_mean_size": 15.6, "mean_absolute_difference_in_changes_between_members_as_percent_of_their_mean_size": 27.3}, "LDA against r²SCAN+rVV10": {"on_each_member's_sign": {"agree": 3, "disagree": 0}, "on_each_pair's_order": {"agree": 2, "disagree": 0, "too_close_to_tell": 1}, "mean_difference": -0.427, "mean_absolute_difference_as_percent_of_the_mean_size": 17.1, "mean_absolute_difference_in_changes_between_members_as_percent_of_their_mean_size": 18.2}, "HSE06 against r²SCAN+rVV10": {"on_each_member's_sign": {"agree": 3, "disagree": 0}, "on_each_pair's_order": {"agree": 2, "disagree": 0, "too_close_to_tell": 1}, "mean_difference": 1.16, "mean_absolute_difference_as_percent_of_the_mean_size": 46.5, "mean_absolute_difference_in_changes_between_members_as_percent_of_their_mean_size": 36.4}, "dielectric-dependent hybrid against r²SCAN+rVV10": {"on_each_member's_sign": {"agree": 3, "disagree": 0}, "on_each_pair's_order": {"agree": 1, "disagree": 0, "too_close_to_tell": 2}, "mean_difference": 1.0, "mean_absolute_difference_as_percent_of_the_mean_size": 40.1, "mean_absolute_difference_in_changes_between_members_as_percent_of_their_mean_size": 90.9}}}]}